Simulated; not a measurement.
{"formula": "(H3O)C2O2Cl3·5H2O", "space_group": "P-1", "property": "effective masses", "method": {"name": "r²SCAN+rVV10 without spin–orbit coupling or phonons, as the bare bands' conductivity masses, averaged over each edge's carriers at 300 K", "program": "The DFT code and BoltzTraP2 26.3.1"}, "notes": ["A carrier's mass is the harmonic mean over directions.", "The distance to the next band is the least at one k-point, among the states within 0.1 eV of the edge.", "A density-of-states mass gives the effective density of states at 300 K, and can lie under the conductivity mass where a band isn't parabolic.", "Values are capped at 50 mₑ. A heavier mass is only rough, and the interpolation's noise can make it far too light.", "Coordinates of k are in the reciprocal axes of the conventional cell.", "The remaining notes are on the crystal's structure and ground state.", "In a crystal of molecules, the gap in r²SCAN+rVV10 was typically 35 to 45% narrower than by G₀W₀ in our tests."], "values": {"electron_mass_mₑ": 43, "electron_masses_by_direction_mₑ": {"at 15° from the normal to the ab plane": 20, "at 14° from a": "over 50", "at 5° from the normal to the ac plane": "over 50"}, "electron_density_of_states_mass_mₑ": 15, "effective_density_of_conduction_states_at_300_K_per_cm3": 1.5e+21, "conduction_bottom_at": "zone-boundary point k = (0.5, 0, 0.5)", "distance_to_the_next_conduction_band_eV": 0.21, "hole_mass_mₑ": 27, "hole_masses_by_direction_mₑ": {"along [110]": 15, "at 2° from [1−10]": 26, "normal to the ab plane": "over 50"}, "hole_density_of_states_mass_mₑ": 15, "effective_density_of_valence_states_at_300_K_per_cm3": 1.5e+21, "valence_top_at": "zone-boundary point k = (0.5, 0, 0.5)", "distance_to_the_next_valence_band_eV": 0.0}, "structure": {"cell": {"a": 8.529, "b": 8.616, "c": 8.68, "alpha": 87.79, "beta": 60.49, "gamma": 73.32}, "sites": [["C", "2i", 0.0232, 0.033, 0.2303], ["C", "2i", 0.0538, 0.8447, 0.2056], ["H", "2i", 0.0327, 0.5574, 0.7455], ["H", "2i", 0.1591, 0.6716, 0.6829], ["H", "2i", 0.2151, 0.2576, 0.1424], ["H", "2i", 0.2846, 0.3869, 0.0124], ["H", "2i", 0.2696, 0.4749, 0.4589], ["H", "2i", 0.299, 0.4116, 0.2702], ["H", "2i", 0.3137, 0.4436, 0.7448], ["H", "2i", 0.3491, 0.8871, 0.6578], ["H", "2i", 0.365, 0.9686, 0.2076], ["H", "2i", 0.457, 0.2452, 0.3631], ["H", "2i", 0.4921, 0.4547, 0.7471], ["H", "2i", 0.4967, 0.1813, 0.7599], ["H", "2i", 0.503, 0.9589, 0.6843], ["O", "2i", 0.1421, 0.8747, 0.7115], ["O", "2i", 0.1653, 0.0719, 0.1958], ["O", "2i", 0.1651, 0.5561, 0.6713], ["O", "2i", 0.2163, 0.3713, 0.1395], ["O", "2i", 0.364, 0.4173, 0.3371], ["O", "2i", 0.405, 0.3892, 0.7833], ["O", "2i", 0.4862, 0.8689, 0.6145], ["O", "2i", 0.4783, 0.9341, 0.2193], ["Cl", "2i", 0.0033, 0.7786, 0.4185], ["Cl", "2i", 0.1019, 0.1948, 0.8557], ["Cl", "2i", 0.2907, 0.7384, 0.0432]], "relaxed_in": "r²SCAN+rVV10", "starting_structure": "a calculated one from the Materials Project"}, "ground_state": {"method": "r²SCAN+rVV10", "program": "dft", "energy_above_hull_meV_per_atom": 97, "magnetic_order": "none"}, "notes_on_the_results": {"notes": ["Electrons, whose edge lies at the zone-boundary point k = (0.5, 0, 0.5): 20.4 mₑ at 15° from the normal to the ab plane, 67 at 14° from a and 170 at 5° from the normal to the ac plane, with a harmonic mean of 43.0. Their density-of-states mass, with all bands and valleys, is 15.2 mₑ. At the edge's own wavevector, the next band lies 0.30 eV higher. Among the states within 0.1 eV of the edge, that vertical distance falls to about 0.21 eV.", "Holes, whose edge lies at the zone-boundary point k = (0.5, 0, 0.5): 14.9 mₑ along [110], 25.7 at 2° from [1−10] and 210 normal to the ab plane, with a harmonic mean of 27.1. Their density-of-states mass, with all bands and valleys, is 15.0 mₑ. At the edge's own wavevector, the next band lies 0.03 eV lower. Among the states within 0.1 eV of the edge, that vertical distance falls to zero."], "on_the_method": {"known_error": "We have no test on crystals of molecules or on bands as narrow as its electrons' and holes', whose masses depend strongly on the functional, and whose real carriers often hop as small polarons."}}, "run_times": {"this_property": ["r²SCAN+rVV10 single point with band energies, 4 runs (52 atoms, 3×3×3 k-mesh): from 26 s (bands at 117 k-points) to 72 s (bands at 320 k-points) on 16 vCPUs (Intel Xeon), summing to 2.9 min.", "BoltzTraP2, band interpolation and Boltzmann transport (52 atoms, 8 bands, 147 irreducible k-points): 3 s on 4 vCPUs (AMD EPYC).", "Together these used 46 vCPU-minutes."]}}